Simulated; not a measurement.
{"formula": "C3H8NO5P", "space_group": "P2_1/c", "property": "spin–orbit splittings at the band edges", "method": {"name": "r²SCAN with spin–orbit coupling", "program": "dft", "known_error": "In our tests on 11 semiconductors with no atom heavier than tellurium, r²SCAN's split-off energies were typically 5% under the measured ones (in Carrier and Wei, arXiv:cond-mat/0403409), while its gaps are usually too narrow, and its spin splittings have had only one test against measurement (Sakano et al., arXiv:1205.3005)."}, "notes": ["The bands, and so the gap, were made self-consistent with spin–orbit coupling, with no atom moved.", "The crystal has an inversion, which with time reversal keeps every level twofold, so no band's spins are split.", "Coordinates of k are in the reciprocal axes of the conventional cell.", "The remaining notes are on the crystal's structure and ground state.", "In a crystal of molecules, the gap in r²SCAN+rVV10 was typically 35 to 45% narrower than by G₀W₀ in our tests."], "values": {"r²SCAN_gap_without_the_coupling_eV": 5.78, "r²SCAN_gap_with_the_coupling_eV": 5.78, "valence_top_at": "Γ", "conduction_bottom_at": "near k = (0, 0, 0.13)", "valence_spin_splitting_meV": 0, "valence_spin_splitting_coefficient_α_eV_Å": 0, "conduction_spin_splitting_meV": 0, "conduction_spin_splitting_coefficient_α_eV_Å": 0}, "structure": {"cell": {"a": 8.659, "b": 7.862, "c": 9.648, "beta": 107.09}, "sites": [["C", "4e", 0.0137, 0.1084, 0.3512], ["C", "4e", 0.1171, 0.0384, 0.2625], ["C", "4e", 0.3423, 0.2467, 0.3237], ["H", "4e", 0.0828, 0.0945, 0.1542], ["H", "4e", 0.0982, 0.5987, 0.7515], ["H", "4e", 0.2161, 0.6132, 0.1594], ["H", "4e", 0.2677, 0.1687, 0.8666], ["H", "4e", 0.3189, 0.0232, 0.4396], ["H", "4e", 0.3235, 0.2229, 0.7097], ["H", "4e", 0.3525, 0.5068, 0.7776], ["H", "4e", 0.5044, 0.614, 0.3893], ["P", "4e", 0.4471, 0.7236, 0.5721], ["O", "4e", 0.0685, 0.1745, 0.4696], ["O", "4e", 0.1393, 0.5872, 0.2193], ["O", "4e", 0.3515, 0.6203, 0.0865], ["O", "4e", 0.3951, 0.5543, 0.6162], ["O", "4e", 0.4521, 0.7218, 0.4096], ["N", "4e", 0.2907, 0.0679, 0.3332]], "relaxed_in": "r²SCAN+rVV10", "starting_structure": "a measured one from the Crystallography Open Database"}, "ground_state": {"method": "r²SCAN+rVV10", "program": "dft", "energy_above_hull_meV_per_atom": 156, "magnetic_order": "none"}, "notes_on_the_results": {"notes": ["Without the coupling, the conduction edge at Γ has three levels within 218 meV. With it, the second pair of levels there lies 67 meV higher than the first, and the third 218 meV higher. The closest fit to one threefold level has a split-off energy of 1.4 meV. That doesn't count as a value, since unrelated levels can fit so small an energy by chance.", "Without the coupling, the valence edge isn't a threefold level that lies clear of the other bands, so it gets no split-off energy."]}, "run_times": {"this_property": ["r²SCAN single point, 2 runs (72 atoms): 10 s (3×3×3 k-mesh) and 23 s (60 k-points) on 16 vCPUs (Intel Xeon).", "r²SCAN single point with band energies, 2 runs (72 atoms, 3×3×3 k-mesh): 7 s (bands at 5 k-points) and 44 s (bands at 68 k-points) on 16 vCPUs.", "r²SCAN+SOC single point with band energies (72 atoms, 3×3×3 k-mesh, with a search for the band edges over many further k-points): 95 s on 16 vCPUs (Intel Xeon).", "Together these used 48 vCPU-minutes."]}}